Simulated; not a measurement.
{"title": "On α-cristobalite SiO₂(101) with 4.9 F per nm², HfCl₄ hands one Cl to one Si atom, and leaves with one of the surface's halogen atoms", "sort": "barrier of a ligand exchange", "process": "A model of a step in thermal atomic layer etching. Materials and reagents are varied systematically, so this pair needn't be a known or workable etch.", "equation": "F* + HfCl₄ → Cl* + HfFCl₃", "notation": "A star marks what is bound to the surface. Each gas is the one written molecule, though some would condense or form dimers, as those of Al and Ga do strongly.", "surface": "α-cristobalite SiO₂(101) with 4.9 F per nm². The reacting atom is one of the top Si atoms, chosen for its bonds to F. It starts with 3 O and 1 F as neighbours, of which 1 F is terminal. Only paths that hand the ligand to that atom were searched.", "series": [{"series": "On fluorides and fluorinated surfaces, HfCl₄ hands one Cl to a metal atom, and leaves with one of the surface's halogen atoms", "what_changes": "the surface", "here": "α-cristobalite SiO₂(101) with 4.9 F per nm²"}, {"series": "On α-cristobalite SiO₂(101) with 4.9 F per nm², a reagent hands one Cl to one Si atom, and leaves with one of the surface's halogen atoms", "what_changes": "the reagent", "here": "HfCl₄"}, {"series": "On α-cristobalite SiO₂(101) with 4.9 F per nm², MCl₄ hands one Cl to one Si atom, and leaves with one of the surface's halogen atoms", "what_changes": "the central atom M", "here": "Hf"}], "method": {"slab": "The slab was cut from the bulk crystal, with two sheets of tetrahedra. Its lowest layers are held at the bulk's places, and their cut bonds are capped with H. Its top was annealed with the learned potential PET-MAD-S 1.6, and r²SCAN+rVV10 then chose among several forms. For this record DFT relaxed all but the 40 held atoms of the slab's 104 (Si₃₂H₈O₅₆F₈), in a periodic cell of 12.86 by 12.86 Å at 99° (1.63 nm²) that is 25 Å high.", "dft": "Plane-wave PAW DFT, with a cutoff of 570 eV (around which the plane waves fade out), the Γ point alone, Gaussian smearing of 0.02 eV and a dipole correction. Each gas is one molecule in a box, at the same cutoff. Structures were converged on r²SCAN+rVV10's own forces, to 0.03 eV/Å unless a doubt says otherwise, by our optimiser, in which a learned potential only chooses the next point. Each energy is then a single point with a search for lower electronic states, magnetic ones included. The values in HSE06-D3(BJ), rev-vdW-DF2, RPBE and ωB97M-V are such single points on r²SCAN+rVV10's structures, and not those methods' own minima or saddles. RPBE has no dispersion term, so can put a state that dispersion binds, as it does a large adsorbed molecule, far too high.", "search": "Paths were searched with the potential PET-MAD (PET-MAD-S 1.6, learned from r²SCAN without spin), with D3(BJ) added. From 4 choices of reacting atoms it relaxed 224 poses with the bonds half made, tried to climb from 32 of them to saddles, and drove the bonds from 20 other starts, and found 48 paths, repeats included. 3 of the lowest paths were then tried in DFT. The record gives one that runs downhill from the gas if there is one, and otherwise the lowest, preferring those without side reactions. Each saddle has a negative curvature in DFT, and was followed down on both sides. A lower path, or another reaction altogether, may exist. Any barrier between the gas and the path's start wasn't searched for in DFT. Where a path's products lie above its saddle, it was ranked mostly by their energy in the potential. The potential also searched for deeper bound states, from about 30 starts in which the ligand had already passed. By the potential, none was deep enough for its rise to the products to exceed the path's largest.", "zero_point_terms": "They are harmonic, from the vibrations of 10 atoms at and around the reacting bonds, with all the others held.", "warnings": "The optimiser's points go through the program's interface for dynamics, which can warn of a trajectory's energy whenever the search jumps to an unrelated structure. A real change of electronic state at a given structure shows against its single point, and is then listed as a doubt."}, "known_errors": ["This sort missed our check against the temperatures at which chlorosilanes begin to exchange Cl for F on fluoride powders, which tests only an order. Over 14 cases, the path's highest point over the free reagent in r²SCAN+rVV10 put 16 of 22 like pairs (73%) in the measured order, where the mark was 75% and chance gives 50%. No other reagent or sort of surface was tested. Si(CH₃)₄, which doesn't react, lay above SiCl₄ on 5 of the 5 fluorides that have both values, where the mark was 5 of 6. No single step's measured barrier was found.", "A search with twice the effort and another seed led DFT to a highest saddle or a product over 0.1 eV lower in 8 of 28 repeated cases (by up to 1.19 eV), and to another sort of outcome in 3. On bare oxides alone, it found a lower one in 4 of 7. A finer k-mesh changed 14 cases' energies by 0.003 eV on average (0.4% of their mean size), and by at most 0.01.", "Molecules and crystals passed our check of the changes between like cases, against measured or tabulated enthalpies, which include the vibrations that these energies lack. r²SCAN+rVV10's mean errors, with their shares of the enthalpies' mean size, were 0.17 eV (5%) for 19 sublimations of halides, 0.10 eV (9%) for 13 gaseous dimers and adducts, 0.31 eV (33%) for 9 gas reactions that each exchange two to four F for Cl (half of it from InF₃ alone) and 0.33 eV (35%) for 4 reactions that form gaseous acetylacetonates. In the first two groups its values mostly lie above the enthalpies. On r²SCAN+rVV10's structures the four shares were 4, 8, 50 and 52% in HSE06-D3(BJ); 11, 10, 39 and 46% in rev-vdW-DF2; 43, 42, 41 and 53% in RPBE; 4, 5, 35 and 24% in ωB97M-V.", "Energies are electronic ones, extrapolated to no smearing, with no zero-point, thermal or entropy terms and no spin–orbit coupling. They hold for this slab and coverage, and the slab's size wasn't varied for this case."], "reacting_bonds": {"site_and_mechanism": "Hf goes to a terminal F of the same Si atom", "bonds_to_form": ["Cl106–Si82", "Hf105–F102"], "bonds_to_break": ["Hf105–Cl106"], "bonds_free_to_break_or_stay": ["F102–Si82"]}, "outcome": "One saddle was found on the path.", "values": [{"quantity": "barrier", "definition": "The energy of the saddle less that of the path's start.", "eV": {"r²SCAN+rVV10": 0.99, "HSE06-D3(BJ)": 1.05, "rev-vdW-DF2": 1.0, "RPBE": 1.42, "ωB97M-V": 0.98}, "agreement": "The slab's 4 methods with dispersion span 0.07 eV, or 7% of r²SCAN+rVV10's value.", "zero_point_term_to_add_eV": {"r²SCAN+rVV10": -0.01}}, {"quantity": "saddle's energy from the gas", "definition": "The energy of the saddle less that of the reactants apart. It's negative where the saddle lies below the gas's level.", "eV": {"r²SCAN+rVV10": 0.54, "HSE06-D3(BJ)": 0.55, "rev-vdW-DF2": 0.69, "RPBE": 1.73, "ωB97M-V": 0.5}, "agreement": "The slab's 4 methods with dispersion agree on the sign, and span 0.19 eV, or 35% of r²SCAN+rVV10's value. RPBE, without dispersion, has the same sign as r²SCAN+rVV10.", "zero_point_term_to_add_eV": {"r²SCAN+rVV10": 0.0}}, {"quantity": "reverse barrier", "definition": "The energy of the saddle less that of the path's end.", "eV": {"r²SCAN+rVV10": 0.71, "HSE06-D3(BJ)": 0.79, "rev-vdW-DF2": 0.75, "RPBE": 1.09, "ωB97M-V": 0.71}, "agreement": "The slab's 4 methods with dispersion span 0.08 eV, or 11% of r²SCAN+rVV10's value.", "zero_point_term_to_add_eV": {"r²SCAN+rVV10": 0.0}}, {"quantity": "largest rise", "definition": "Each method's own largest rise from one state to a later one, between the reactants and the products, among the states that it calculated. In r²SCAN+rVV10 it's from the path's start to the saddle.", "eV": {"r²SCAN+rVV10": 0.99, "HSE06-D3(BJ)": 1.05, "rev-vdW-DF2": 1.0, "RPBE": 1.73, "ωB97M-V": 0.98}, "agreement": "The slab's 4 methods with dispersion span 0.07 eV, or 7% of r²SCAN+rVV10's value.", "zero_point_term_to_add_eV": {"r²SCAN+rVV10": -0.01}}, {"quantity": "adsorption energy", "definition": "The energy of the path's start less that of the reactants apart. It's negative where the gas binds. That state is a chemically bound adduct, with Hf105–F102 formed. Only places near the reacting sites were searched.", "eV": {"r²SCAN+rVV10": -0.45, "HSE06-D3(BJ)": -0.5, "rev-vdW-DF2": -0.31, "RPBE": 0.31, "ωB97M-V": -0.47}, "agreement": "The slab's 4 methods with dispersion agree on the sign, and span 0.19 eV, or 42% of r²SCAN+rVV10's value. RPBE, without dispersion, has the opposite sign to r²SCAN+rVV10.", "zero_point_term_to_add_eV": {"r²SCAN+rVV10": 0.01}}, {"quantity": "reaction energy", "definition": "The energy of the products apart less that of the reactants apart. It's negative where the step releases energy. The surface after was relaxed from this path's end, and may not be in its lowest form.", "eV": {"r²SCAN+rVV10": 0.34, "HSE06-D3(BJ)": 0.3, "rev-vdW-DF2": 0.27, "RPBE": 0.28, "ωB97M-V": 0.31}, "agreement": "The slab's 4 methods with dispersion agree on the sign, and span 0.07 eV, or 21% of r²SCAN+rVV10's value. RPBE, without dispersion, has the same sign as r²SCAN+rVV10.", "zero_point_term_to_add_eV": {"r²SCAN+rVV10": -0.02}}, {"quantity": "reaction energy before anything leaves", "definition": "The energy of the path's end less that of the reactants apart.", "eV": {"r²SCAN+rVV10": -0.17, "HSE06-D3(BJ)": -0.23, "rev-vdW-DF2": -0.06, "RPBE": 0.64, "ωB97M-V": -0.2}, "agreement": "The slab's 4 methods with dispersion agree on the sign, and span 0.17 eV, or 100% of r²SCAN+rVV10's value. RPBE, without dispersion, has the opposite sign to r²SCAN+rVV10.", "zero_point_term_to_add_eV": {"r²SCAN+rVV10": 0.0}}, {"quantity": "desorption energy of what leaves", "definition": "The energy of the products apart less that of the path's end. It includes the surface's relaxation afterwards, and no barrier to it was searched for.", "eV": {"r²SCAN+rVV10": 0.51, "HSE06-D3(BJ)": 0.53, "rev-vdW-DF2": 0.33, "RPBE": -0.36, "ωB97M-V": 0.51}, "agreement": "The slab's 4 methods with dispersion agree on the sign, and span 0.20 eV, or 39% of r²SCAN+rVV10's value. RPBE, without dispersion, has the opposite sign to r²SCAN+rVV10.", "zero_point_term_to_add_eV": {"r²SCAN+rVV10": -0.01}}], "rate_constants": {"about": "log₁₀ of rates in s⁻¹ over one saddle at one site, by harmonic transition-state theory. Each takes its method's energies, and r²SCAN+rVV10's quantum vibrations of the atoms that the zero-point terms cover, with those under 50 cm⁻¹ raised to that. The spread is that of the methods with dispersion. It isn't the whole error, since tunnelling, other paths, anharmonic motion and the other atoms' entropy are left out. None is given where a barrier is too low for the theory, or from a molecule that the method binds by under 3kT. They haven't been checked against measurements, and aren't rates of growth or etching.", "tables": [{"of": "From the gas over the saddle. It's for a free site and an ideal gas at 1 Torr, and holds while adsorbed molecules mostly desorb again. None is given where they would mostly fill the site.", "rates": [{"celsius": 150, "log10_per_second": {"r²SCAN+rVV10": -7.0, "HSE06-D3(BJ)": -7.2, "rev-vdW-DF2": -8.9, "RPBE": -21.3, "ωB97M-V": -6.7}, "spread_in_decades": 2.2}, {"celsius": 250, "log10_per_second": {"r²SCAN+rVV10": -5.7, "HSE06-D3(BJ)": -5.8, "rev-vdW-DF2": -7.1, "RPBE": -17.2, "ωB97M-V": -5.4}, "spread_in_decades": 1.7}, {"celsius": 350, "log10_per_second": {"r²SCAN+rVV10": -4.7, "HSE06-D3(BJ)": -4.9, "rev-vdW-DF2": -6.0, "RPBE": -14.4, "ωB97M-V": -4.5}, "spread_in_decades": 1.5}]}, {"of": "From the path's start over the saddle. The molecule can desorb instead, so this doesn't rank gases by how readily they react.", "rates": [{"celsius": 150, "log10_per_second": {"r²SCAN+rVV10": 0.1, "HSE06-D3(BJ)": -0.7, "rev-vdW-DF2": -0.1, "RPBE": null, "ωB97M-V": 0.2}, "spread_in_decades": 0.9}, {"celsius": 250, "log10_per_second": {"r²SCAN+rVV10": 2.3, "HSE06-D3(BJ)": 1.6, "rev-vdW-DF2": 2.2, "RPBE": null, "ωB97M-V": 2.4}, "spread_in_decades": 0.8}, {"celsius": 350, "log10_per_second": {"r²SCAN+rVV10": 3.8, "HSE06-D3(BJ)": 3.2, "rev-vdW-DF2": 3.7, "RPBE": null, "ωB97M-V": 3.8}, "spread_in_decades": 0.6}]}, {"of": "Backwards from the path's end over the saddle. The molecule can desorb instead, so this doesn't rank gases by how readily they react.", "rates": [{"celsius": 150, "log10_per_second": {"r²SCAN+rVV10": 3.0, "HSE06-D3(BJ)": 2.0, "rev-vdW-DF2": 2.5, "RPBE": null, "ωB97M-V": 2.9}, "spread_in_decades": 1.0}, {"celsius": 250, "log10_per_second": {"r²SCAN+rVV10": 4.5, "HSE06-D3(BJ)": 3.8, "rev-vdW-DF2": 4.1, "RPBE": null, "ωB97M-V": 4.5}, "spread_in_decades": 0.7}, {"celsius": 350, "log10_per_second": {"r²SCAN+rVV10": 5.6, "HSE06-D3(BJ)": 5.0, "rev-vdW-DF2": 5.3, "RPBE": null, "ωB97M-V": 5.6}, "spread_in_decades": 0.6}]}]}, "notes": ["The bond Hf105–F102 is already made at the path's start, so the reagent is chemically bound there, and any barrier to that bond's forming is unknown."], "states": {"about": "All of these are r²SCAN+rVV10's, unless a key names another method. An atom's number is its place in the cell, and a bonded neighbour is any atom within about 1.3 times the sum of the covalent radii, which at a saddle can be a mere contact. Energies count from the surface before the step, with any arriving gas far away. An imaginary wavenumber is from DFT's curvature along a direction that the optimiser's model gave, so its size is a lower limit. A slab's gap and edges are those of the whole thin slab at its k-points, surface states and underside included, so they aren't the material's own. Where a molecule has no bound empty level, its LUMO is a state of its box. The dipole is the whole cell's, and is positive where its positive end is on top.", "in_order": [{"state": "the surface before the step", "is": "a minimum", "lengths_Å": {"F102–Si82": 1.57}, "bonded_neighbours_Å": {"Si82": "F102 1.57, O86 1.61, O80 1.61, O58 1.62", "F102": "Si82 1.57"}, "bader_charges_e": {"Si82": 3.37, "F102": -0.86}, "gap_eV": {"r²SCAN+rVV10": 7.07, "HSE06-D3(BJ)": 8.23}, "band_edges_from_the_vacuum_eV": {"r²SCAN+rVV10": {"highest_filled": -9.39, "lowest_empty": -2.32}, "HSE06-D3(BJ)": {"highest_filled": -10.29, "lowest_empty": -2.06}}, "dipole_e_Å": -1.07}, {"state": "the arriving gas", "is": "a molecule of HfCl₄", "lengths_Å": {"Hf105–Cl106": 2.3}, "bonded_neighbours_Å": {"Hf105": "Cl109 2.30, Cl106 2.30, Cl108 2.30, Cl107 2.30", "Cl106": "Hf105 2.30"}, "bader_charges_e": {"Hf105": 2.39, "Cl106": -0.6}, "homo_lumo_gap_eV": {"r²SCAN+rVV10": 5.88, "HSE06-D3(BJ)": 6.82}}, {"state": "the path's start", "is": "a minimum", "energy_eV": -0.45, "lengths_Å": {"Cl106–Si82": 3.51, "Hf105–F102": 2.54, "Hf105–Cl106": 2.33, "F102–Si82": 1.6}, "bonded_neighbours_Å": {"Si82": "O86 1.60, O80 1.60, O58 1.61, F102 1.60", "F102": "Si82 1.60, Hf105 2.54", "Hf105": "Cl108 2.29, Cl109 2.31, Cl107 2.33, Cl106 2.33, F102 2.54", "Cl106": "Hf105 2.33"}, "bader_charges_e": {"Si82": 3.37, "F102": -0.88, "Hf105": 2.43, "Cl106": -0.62, "sum over the atoms from the gas": 0.02}, "gap_eV": {"r²SCAN+rVV10": 5.57, "HSE06-D3(BJ)": 6.53}, "dipole_e_Å": -1.31}, {"state": "the saddle", "is": "a saddle", "energy_eV": 0.54, "lengths_Å": {"Cl106–Si82": 2.26, "Hf105–F102": 2.11, "Hf105–Cl106": 2.61, "F102–Si82": 1.86}, "angles_deg": {"Hf105–Cl106–Si82": 92, "F102–Si82–Cl106": 77, "Cl106–Hf105–F102": 66, "Si82–F102–Hf105": 125}, "imaginary_wavenumber_per_cm": 33, "bonded_neighbours_Å": {"Si82": "O80 1.61, O86 1.64, O58 1.65, F102 1.86, Cl106 2.26", "F102": "Si82 1.86, Hf105 2.11", "Hf105": "F102 2.11, Cl107 2.29, Cl108 2.30, Cl109 2.33, Cl106 2.61", "Cl106": "Si82 2.26, Hf105 2.61"}, "bader_charges_e": {"Si82": 3.31, "F102": -0.83, "Hf105": 2.5, "Cl106": -0.7}, "gap_eV": {"r²SCAN+rVV10": 5.24, "HSE06-D3(BJ)": 6.19}, "dipole_e_Å": -1.02}, {"state": "the path's end", "is": "a minimum", "energy_eV": -0.17, "lengths_Å": {"Cl106–Si82": 2.01, "Hf105–F102": 1.88, "Hf105–Cl106": 4.25, "F102–Si82": 4.76}, "bonded_neighbours_Å": {"Si82": "O86 1.61, O80 1.61, O58 1.62, Cl106 2.01", "F102": "Hf105 1.88", "Hf105": "F102 1.88, F98 2.58, Cl108 2.30, Cl107 2.32, Cl109 2.33", "Cl106": "Si82 2.01"}, "bader_charges_e": {"Si82": 3.3, "F102": -0.69, "Hf105": 2.52, "Cl106": -0.77}, "gap_eV": {"r²SCAN+rVV10": 5.79, "HSE06-D3(BJ)": 6.76}, "dipole_e_Å": -1.18, "other_bonds_since_the_reactants": "F98–Hf105 formed"}, {"state": "the surface after the step", "is": "a minimum", "lengths_Å": {"Cl106–Si82": 2.01}, "bonded_neighbours_Å": {"Si82": "O86 1.61, O80 1.61, O58 1.62, Cl106 2.01", "Cl106": "Si82 2.01"}, "bader_charges_e": {"Si82": 3.3, "Cl106": -0.77}, "gap_eV": {"r²SCAN+rVV10": 6.83, "HSE06-D3(BJ)": 7.82}, "band_edges_from_the_vacuum_eV": {"r²SCAN+rVV10": {"highest_filled": -9.06, "lowest_empty": -2.23}, "HSE06-D3(BJ)": {"highest_filled": -9.79, "lowest_empty": -1.97}}, "dipole_e_Å": -0.99}, {"state": "the leaving gas", "is": "a molecule of HfCl₃F", "lengths_Å": {"Hf105–F102": 1.87}, "bonded_neighbours_Å": {"F102": "Hf105 1.87", "Hf105": "F102 1.87, Cl109 2.31, Cl108 2.31, Cl107 2.31"}, "bader_charges_e": {"F102": -0.67, "Hf105": 2.5}, "homo_lumo_gap_eV": {"r²SCAN+rVV10": 6.11, "HSE06-D3(BJ)": 7.06}}]}, "structures": {"about": "Positions in Å of the reacting groups and the atoms that hold them, with the vacuum along +z. The minima and saddles are r²SCAN+rVV10's. The slab is periodic in its plane, so two bonded atoms may be printed a cell apart.", "the path's start": "O58 3.64 1.49 11.74; O80 2.17 3.55 12.38; Si82 3.50 2.73 12.75; O86 4.80 3.65 12.79; F98 3.40 -1.59 13.76; F102 3.32 2.15 14.23; Hf105 4.14 3.00 16.48; Cl106 3.28 4.93 15.48; Cl107 6.11 2.18 15.54; Cl108 4.87 3.80 18.50; Cl109 2.60 1.40 17.08", "the saddle": "O58 3.74 1.70 11.68; O80 2.06 3.56 12.41; Si82 3.37 2.74 12.90; O86 4.69 3.70 12.84; F98 3.49 -1.57 13.79; F102 2.52 1.26 13.64; Hf105 1.85 1.14 15.63; Cl106 3.23 3.29 15.09; Cl107 3.51 0.43 17.04; Cl108 0.38 2.38 16.90; Cl109 0.73 -0.88 15.35", "the path's end": "O58 3.67 1.57 11.72; O80 2.19 3.60 12.38; Si82 3.49 2.75 12.81; O86 4.78 3.71 12.84; F98 3.39 -1.66 13.82; F102 1.09 -0.78 14.92; Hf105 2.11 -1.88 16.06; Cl106 3.23 1.97 14.65; Cl107 4.15 -1.02 16.74; Cl108 0.84 -1.93 17.97; Cl109 2.12 -4.09 15.32"}, "run_times": ["search for a molecule's low forms with the learned potential OrbMol-v2, 2 runs (5 atoms): 7 to 9 s each on 8 vCPUs (AMD EPYC, Intel Xeon).", "search for the step's paths with the learned potential PET-MAD and D3(BJ) (109 atoms): 4,393 s on 16 vCPUs (AMD EPYC).", "r²SCAN+rVV10 relaxation, with the learned potential PET-MAD choosing the steps, 7 runs (104 to 109 atoms): 35 to 222 s each on 16 vCPUs (AMD EPYC, Intel Xeon).", "r²SCAN+rVV10 single point, with a search for lower electronic states, 10 runs (104 to 109 atoms): 45 to 153 s each on 16 vCPUs (AMD EPYC, AMD EPYC 9755, Intel Xeon, Intel Xeon 6975P-C).", "r²SCAN+rVV10 relaxation of a molecule in the DFT code, with the learned potential PET-MAD choosing the steps, 3 runs (5 atoms): 23 to 38 s each on 8 vCPUs (AMD EPYC, Intel Xeon).", "r²SCAN+rVV10 single point of a molecule in the DFT code, with a search for lower electronic states, 5 runs (5 atoms): 39 to 51 s each on 8 vCPUs (AMD EPYC, AMD EPYC 9755, Intel Xeon).", "r²SCAN+rVV10 search for saddles and their ends in the DFT code, with the learned potential PET-MAD choosing the steps (109 atoms): 1,732 s on 16 vCPUs (Intel Xeon).", "rev-vdW-DF2 single point of a molecule in the DFT code, with a search for lower electronic states, 4 runs (5 atoms): 23 to 65 s each on 8 vCPUs (AMD EPYC, Intel Xeon).", "RPBE single point of a molecule in the DFT code, with a search for lower electronic states, 4 runs (5 atoms): 11 to 15 s each on 8 vCPUs (AMD EPYC, AMD EPYC 9755).", "HSE06-D3(BJ) single point of a molecule in the DFT code, with a search for lower electronic states, 2 runs (5 atoms): 39 to 101 s each on 8 vCPUs (AMD EPYC 9755, Intel Xeon).", "ωB97M-V single point of a molecule in the DFT code, with a search for lower electronic states, 2 runs (5 atoms): 69 to 88 s each on 8 vCPUs (AMD EPYC, AMD EPYC 9755).", "rev-vdW-DF2 single point, with a search for lower electronic states, 3 runs (104 atoms): 32 to 58 s each on 16 vCPUs (AMD EPYC).", "RPBE single point, with a search for lower electronic states, 3 runs (104 atoms): 19 to 37 s each on 16 vCPUs (AMD EPYC).", "HSE06-D3(BJ) single point, with a search for lower electronic states, 2 runs (104 atoms): 16 to 18 s each on one H200.", "ωB97M-V single point, with a search for lower electronic states, 2 runs (104 atoms): 29 to 30 s each on one H200.", "rev-vdW-DF2 single points on 4 structures in the DFT code, with a search for lower electronic states (109 atoms): 412 s on 16 vCPUs (Intel Xeon Platinum 8259CL).", "RPBE single points on 4 structures in the DFT code, with a search for lower electronic states (109 atoms): 103 s on 16 vCPUs (AMD EPYC).", "HSE06-D3(BJ) single points on 4 structures in the DFT code, with a search for lower electronic states (109 atoms): 58 s on one H100.", "ωB97M-V single points on 4 structures in the DFT code, with a search for lower electronic states (109 atoms): 114 s on one H100.", "r²SCAN+rVV10 force constants by finite differences in the DFT code, 5 runs (104 to 109 atoms): 197 to 1,137 s each on 16 vCPUs (AMD EPYC, Intel Xeon, Intel Xeon 6975P-C).", "r²SCAN+rVV10 force constants by finite differences in the DFT code, 2 runs (5 atoms): 114 to 196 s each on 8 vCPUs (AMD EPYC, AMD EPYC 9755).", "search for bound states with the learned potential PET-MAD and D3(BJ) (109 atoms): 307 s on 16 vCPUs (AMD EPYC).", "HSE06-D3(BJ) single point, with a search for lower electronic states (104 atoms): 127 s on 16 vCPUs (AMD EPYC).", "ωB97M-V single point, with a search for lower electronic states (104 atoms): 360 s on 16 vCPUs (AMD EPYC).", "search for low forms with the learned potential PET-MAD and D3(BJ) (104 atoms): 664 s on 16 vCPUs (AMD EPYC).", "r²SCAN+rVV10 relaxation of a molecule in the DFT code, with the learned potential OrbMol-v2 choosing the steps, 2 runs (5 atoms): 17 to 18 s each on 16 vCPUs (AMD EPYC).", "HSE06-D3(BJ) single point of a molecule in the DFT code, with a search for lower electronic states (5 atoms): 12 s on one H100.", "ωB97M-V single point of a molecule in the DFT code, with a search for lower electronic states, 2 runs (5 atoms): 15 to 16 s each on one H200.", "HSE06-D3(BJ) single point of a molecule in the DFT code, with a search for lower electronic states (5 atoms): 12 s on one H200."]}